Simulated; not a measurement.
{"formula": "Mn2O3", "space_group": "Pbca", "property": "relaxed structure and ground state", "method": {"name": "PBE+D3", "program": "dft", "in_general": "The crystal is relaxed with density functional theory in a plane-wave PAW code, using PBE+D3, with spin. That is PBE, a GGA functional, with the D3(BJ) correction for dispersion forces. DFT starts from a learned potential's guess (PET-MAD or PET-OMat) where that lies near the starting structure, and from the starting structure too where the guess goes far. A few collinear magnetic orders are tried wherever a moment survives, and the relaxation keeps the starting symmetry unless such an order lowers it. All this is at 0 K, for perfectly ordered crystals, without zero-point energy, spin–orbit coupling or a Hubbard U."}, "caution": "Some of these results are doubtful; see the notes after them.", "values": {"volume_Å3_per_atom": 10.42, "density_g_per_cm3": 5.03, "formation_energy_eV_per_atom": -1.668, "band_gap_eV": 0.23, "least_direct_gap_eV": 0.24, "magnetic_order": "antiferromagnetic", "net_spin_moment_μB_per_formula_unit": 0.0, "largest_atomic_spin_moment_μB": 3.12}, "structure": {"cell": {"a": 9.412, "b": 9.446, "c": 9.381}, "sites": [["Mn", "4a", 0, 0, 0], ["Mn", "4b", 0, 0, 0.5], ["Mn", "8c", 0.0132, 0.2455, 0.2172], ["Mn", "8c", 0.2144, -0.0019, 0.757], ["Mn", "8c", 0.2423, 0.7165, 0.0084], ["O", "8c", 0.0759, 0.6255, 0.1485], ["O", "8c", 0.0819, 0.1248, 0.8599], ["O", "8c", 0.1221, 0.6486, 0.4208], ["O", "8c", 0.1369, 0.1488, 0.591], ["O", "8c", 0.1451, 0.5791, 0.8794], ["O", "8c", 0.1526, 0.0869, 0.1366]], "relaxed_in": "PBE+D3", "starting_structure": "a measured one from the Crystallography Open Database", "before_relaxation": {"space_group": "Pbca", "cell": {"a": 9.405, "b": 9.423, "c": 9.416}, "sites": [["Mn", "4a", 0, 0, 0], ["Mn", "4b", 0, 0, 0.5], ["Mn", "8c", 0.0059, 0.2475, 0.2152], ["Mn", "8c", 0.2147, 0.0013, 0.753], ["Mn", "8c", 0.2456, 0.7149, 0.0046], ["O", "8c", 0.0805, 0.6276, 0.1492], ["O", "8c", 0.0851, 0.1299, 0.8557], ["O", "8c", 0.1241, 0.6469, 0.4196], ["O", "8c", 0.1343, 0.1471, 0.5869], ["O", "8c", 0.1443, 0.5824, 0.8745], ["O", "8c", 0.1503, 0.0847, 0.133]]}}, "measured": ["Measured at an unlisted temperature: a = 9.405 Å, b = 9.423 Å and c = 9.416 Å (Geller, Acta Crystallographica B, 1971; COD 9007520). The relaxed volume is 0.1% smaller. In the measured cell, the relaxed fractional coordinates put every atom within 0.08 Å of its measured place."], "notes_on_the_results": {"notes": ["Relaxed Mn₂O₃: space group Pbca, 80 atoms in the primitive cell, 10.42 Å³ per atom, 5.03 g/cm³", "Neighbours: Mn1 and Mn2 have 6 O at 1.92 to 2.09 Å [MnO₆ octahedron, angles 84 to 96°]. Mn3 has 6 O (5 at 1.89 to 2.13 and 1 at 2.40 Å). Mn4 and Mn5 have 6 O at 1.87 to 2.33 Å. O1, O3, O4 and O6 have 4 Mn at 1.87 to 2.24 Å. O2 and O5 have 4 Mn (3 at 1.91 to 2.00 and 1 at 2.33 to 2.40 Å). The shortest Mn–Mn distance is 3.03 Å.", "Formation energy: −1.668 eV per atom, from antiferromagnetic γ-Mn (space group I4/mmm, not its usual form) and O₂ molecules.", "D3's coefficients for Mn aren't steady in this crystal. As its lengths go from 85% to 102%, their change moves D3's energy by 61 meV per atom, by the program s-dftd3. In our tests of HSE06+D3, crystals in which it moved by over 8 meV per atom typically came out 2% larger in volume than in r²SCAN+rVV10, and others 3% smaller. So this cell and its energy may be false.", "Magnetism: undecided, since the states that were compared may fill their orbitals differently. The results here are for the one that ends lowest, which is antiferromagnetic, with no net moment. Spins are opposed in all of the Mn3–Mn5 pairs at 3.03 Å and in half of the Mn1–Mn4 pairs at 3.04 Å. The moments within atomic spheres, whose radii are about 0.4 of each atom's shortest bond and so grow with it, are Mn1 ±3.02; Mn2 ±3.02; Mn4 ±3.10 and ±3.02; Mn5 ±3.12 and ±2.97; Mn3 ±3.10 and ±3.05; O5 ±0.03; O6 ±0.04; O2 ±0.04; O1 ±0.05; O4 ±0.06 and ±0.01; O3 ±0.05 μB.", "This is the lowest state found from 81 collinear starts. On the structure relaxed from parallel spins, rougher runs with fewer k-points give the states these energies in meV per Mn, by the share of Mn–Mn pairs that are opposed: 1/3 at 3.12 Å, 1/3 at 3.14 Å and half at 3.59 Å, −25; 1/3 at 3.12 Å, 2/3 at 3.14 Å and half at 3.59 Å, −22; 1/6 at 3.12 Å, 1/3 at 3.14 Å and 7/12 at 3.59 Å, −21; this order (half at 3.12 Å, 1/3 at 3.14 Å and 7/12 at 3.59 Å), −21; parallel, 0; all at 3.12 Å, none at 3.14 Å and half at 3.59 Å, +43. With each relaxed and with the full k-points, this state lies 40 meV per Mn below parallel spins. The order that is lowest in the list ends 2.1 meV per Mn above this one. The list leaves out further states, from −19.8 up.", "This order drops a symmetry axis through the Mn ions, whose partly filled d level can then take a filling of its orbitals that parallel spins may have missed. So its difference from parallel spins may not be a coupling of the spins and isn't counted as one, and the order is in doubt.", "This order shifts atoms by up to 0.03 Å, which is averaged out in the structure above. Before that averaging, half of Mn5 has 6 O at 1.86 to 2.30 Å and half has 6 O at 1.89 to 2.36 Å; half of Mn3 has 6 O (5 at 1.89 to 2.11 and 1 at 2.39 Å) and half has 6 O (5 at 1.90 to 2.15 and 1 at 2.42 Å); Mn1 has 6 O at 1.91 to 2.10 Å.", "Band gap (PBE+D3): 0.23 eV, indirect, from the zone-boundary point k = (0, 0, 0.5) to the zone-boundary point k = (0.5, 0, 0.5). The least direct gap is 0.24 eV, at a point near k = (0, 0, 0.33). Here k is in the reciprocal axes of the conventional cell."], "on_the_method": {"caveats": ["This order drops a symmetry axis through the Mn ions, whose partly filled d level can then take a filling of its orbitals that parallel spins may have missed. So its difference from parallel spins may not be a coupling of the spins and isn't counted as one, and the order is in doubt.", "D3's coefficients for Mn aren't steady in this crystal. As its lengths go from 85% to 102%, their change moves D3's energy by 61 meV per atom, by the program s-dftd3. In our tests of HSE06+D3, crystals in which it moved by over 8 meV per atom typically came out 2% larger in volume than in r²SCAN+rVV10, and others 3% smaller. So this cell and its energy may be false.", "D3's coefficients change steeply with this crystal's size, which may have given it a false cell, energy, modulus or magnetic order."]}}, "run_times": {"this_calculation": ["The learned potential PET-OMat, first guess at the structure, which DFT may not use (80 atoms): 12 s on 4 vCPUs (Intel Xeon).", "PBE+D3 single point, 90 runs (spin-polarised): from 12 s (80 atoms, 3×3×3 k-mesh, light settings) to 4.0 min (80 atoms, 108 k-points) on 16 vCPUs, summing to 91 min.", "PBE+D3 relaxation, 20 runs (80 atoms, spin-polarised): from 2.0 min (54 k-points, 3 steps) to 30 min (54 k-points, 15 steps) on 16 vCPUs, summing to 3.5 h.", "PBE+D3 single point with band energies, 2 runs (80 atoms, 54 k-points, spin-polarised): 2.0 min (bands at 10 k-points) and 6.8 min (bands at 49 k-points) on 16 vCPUs (AMD EPYC).", "s-dftd3, D3 dispersion energies at several volumes (80 atoms): 1 s on 4 vCPUs (AMD EPYC).", "Together these used 83 vCPU-hours."]}}